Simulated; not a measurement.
{"formula": "Ba2LaZn2TaO8", "space_group": "P4/mmm", "property": "refractive index and optical absorption", "method": {"name": "r²SCAN by independent particles, moved to HSE06's gap, without excitons, local fields, phonons or spin–orbit coupling", "program": "dft", "known_error": "In our tests on 54 crystals with direct gaps over 1.2 eV, it missed the refractive index measured below the gap by 3% on average, while Abbe numbers were about a quarter too high, and absorption near the edge was often only half the measured."}, "notes": ["r²SCAN misplaces the f levels of La, so the transitions from or to them are unreliable.", "The onsets share the error of HSE06's gap. In our tests on 31 oxides and halides of Zn, Cd, Ga, In, Ge, Sn or Sb, HSE06's gap was nearly always narrower than the measured one, by 0.55 eV on average.", "The remaining notes are on the crystal's structure and ground state.", "The gap of an oxide of Zn, Cd, In or tetravalent Sn in r²SCAN is often half the real one."], "caution": "Some of these results are doubtful; see the notes after them.", "structure": {"cell": {"a": 4.037, "c": 11.829}, "sites": [["Ba", "2g", 0, 0, 0.3032], ["La", "1a", 0, 0, 0], ["Zn", "2h", 0.5, 0.5, 0.1579], ["Ta", "1d", 0.5, 0.5, 0.5], ["O", "2e", 0, 0.5, 0.5], ["O", "2h", 0.5, 0.5, 0.3351], ["O", "4i", 0, 0.5, 0.1316]], "relaxed_in": "r²SCAN", "starting_structure": "a calculated one from the Open Quantum Materials Database"}, "values": {"refractive_index_at_long_wavelengths": 2.08, "electronic_permittivity": 4.32, "refractive_index_at_589_nm": 2.13, "refractive_index_at_589_nm_by_polarisation": {"across c": 2.12, "along c": 2.15}, "birefringence_at_long_wavelengths": 0.029, "birefringence_at_589_nm": 0.028, "abbe_number": null, "onset_of_direct_absorption_at_1_per_μm_eV": 4.08, "onset_above_band_gap_eV": 2.8, "onset_of_direct_absorption_at_10_per_μm_eV": 4.71, "direct_absorption_at_589_nm_per_μm": 0, "efficiency_of_an_ideal_solar_cell_0.5_μm_thick_by_direct_absorption_percent": 0.0}, "ground_state": {"method": "r²SCAN", "program": "dft", "energy_above_hull_meV_per_atom": 30, "magnetic_order": "none"}, "notes_on_the_results": {"notes": ["Every transition is moved up by 0.95 eV, which makes the least direct gap 2.92 eV, as in HSE06. The band gap in HSE06 is 1.28 eV, and without phonons nothing is absorbed between the two.", "The transition across r²SCAN's least direct gap, at Γ, is forbidden or nearly so: its Kane energy 2|p|²/m is under 0.01 eV. The first transition at that point whose mean Kane energy is 1 eV or more lies 1.13 eV higher.", "Direct absorption that is under 1 per μm, but can still matter in a thick piece, begins at the least direct gap of 2.92 eV.", "Some polarisation reaches 1 per μm at 4.06 eV, and at 4.18 eV all of them do, a spread of 0.12 eV. By axis, it is first reached at 4.06 eV across c and 4.18 eV along c.", "Up to 10 eV, the mean ε₂, smoothed, has peaks of 5.5 at 6.6 eV, 5.1 at 7.5 eV and 4.9 at 9.3 eV.", "The mean index rises by 0.0374 from 656 to 486 nm, for an Abbe number of 30.1, which doesn't count, since with phonons the crystal would absorb some of that light across its indirect gap.", "Sunlight (AM1.5G) offers 36.4 mA/cm² above the band gap of 1.28 eV, of which a film 500 nm thick on a mirror, with no reflection at its front, absorbs 0.0 by direct transitions. With only the radiative loss of a perfect absorber with that gap, a film's efficiency would be 0.0%. With so indirect a gap a real film also absorbs with a phonon's help, as silicon does, and could be far more efficient.", "Spin–orbit coupling, which is left out, narrows the least direct gap by 0.06 eV, and may move the onsets by as much."]}, "run_times": {"this_property": ["HSE06 single point with band energies (14 atoms, 147 k-points, bands at 3 k-points): 43 s on 16 vCPUs (AMD EPYC).", "r²SCAN single point with independent-particle optics, 2 runs (14 atoms, 243 k-points): 29 s (1 k-point for the optics, 48 empty bands) and 6.5 min (69 empty bands) on 4 vCPUs (AMD EPYC).", "Together these used 39 vCPU-minutes."]}}